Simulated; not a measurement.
{"formula": "Se", "space_group": "C222_1", "property": "Seebeck coefficient against doping and temperature", "of": {"carriers": "electrons"}, "method": {"name": "Boltzmann equation at a constant relaxation time, on r²SCAN's bands with spin–orbit coupling and without rVV10", "program": "The DFT code and BoltzTraP2 26.3.1", "known_error": "In our only tests with gaps over 1 eV in r²SCAN, on three oxides and TiCoSb, whose gaps reach 2.2 eV, it fell short of all 14 measured coefficients, typically by a third."}, "notes": ["BoltzTraP2 interpolated the bands from 705 k-points that symmetry leaves distinct, and misses further points near the edges by about 3 meV.", "Each mass is that of one parabolic band with as many electrons and the same conductivity or Seebeck coefficient.", "The values without an axis are for grains of all orientations side by side.", "While one sign of carrier conducts, the coefficient depends on how the relaxation time changes with energy, and not on its length. The second set of values has scattering in proportion to the density of states, which in doped crystals missed measurements by more, nearly always falling short, and sometimes had the wrong sign.", "Doping only moves the Fermi level in the static crystal's bands, which is crude at 10²¹ per cm³. Phonon drag and polarons are left out, and whether the crystal can be so doped or so heated isn't calculated.", "The remaining notes are on the crystal's structure and ground state.", "The gap in r²SCAN+rVV10 is typically 20 to 30% too narrow, by our tests."], "caution": "Some of these results are doubtful; see the notes after them.", "structure": {"cell": {"a": 5.476, "b": 8.502, "c": 5.019}, "sites": [["Se", "8c", 0.1933, 0.1049, 0.1689]], "relaxed_in": "r²SCAN+rVV10", "starting_structure": "a calculated one from the Alexandria database"}, "values": {"net_doping_per_cm3": [1e+18, 1e+19, 1e+20, 1e+21], "seebeck_coefficient_microvolt_per_K": {"300 K": [-588, -393, -220, -88], "600 K": [-715, -518, -324, -151], "900 K": [-769, -575, -378, -191]}, "seebeck_coefficient_with_scattering_by_density_of_states_microvolt_per_K": {"300 K": [-467, -273, -112, -55], "600 K": [-615, -418, -233, -107], "900 K": [-694, -500, -308, -147]}, "seebeck_coefficient_by_axis_microvolt_per_K": {"a": {"300 K": [-581, -386, -213, -78], "600 K": [-699, -502, -308, -132], "900 K": [-746, -553, -356, -168]}, "b": {"300 K": [-570, -375, -204, -87], "600 K": [-708, -510, -318, -155], "900 K": [-770, -578, -382, -200]}, "c": {"300 K": [-605, -410, -235, -97], "600 K": [-732, -534, -340, -162], "900 K": [-785, -590, -392, -203]}}, "conductivity_over_relaxation_time_1e18_per_ohm_m_s": {"300 K": [0.031, 0.3, 2.8, 25], "600 K": [0.026, 0.26, 2.6, 24], "900 K": [0.025, 0.25, 2.5, 24]}, "conductivity_over_relaxation_time_by_axis_1e18_per_ohm_m_s": {"a": {"300 K": [0.037, 0.37, 3.4, 27], "600 K": [0.029, 0.29, 2.8, 25], "900 K": [0.025, 0.25, 2.5, 23]}, "b": {"300 K": [0.02, 0.2, 1.7, 13], "600 K": [0.015, 0.15, 1.5, 13], "900 K": [0.014, 0.14, 1.4, 14]}, "c": {"300 K": [0.035, 0.35, 3.4, 34], "600 K": [0.035, 0.34, 3.4, 35], "900 K": [0.035, 0.35, 3.5, 36]}}, "undoped_seebeck_coefficient_microvolt_per_K": {"900 K": -126}, "undoped_seebeck_coefficient_with_scattering_by_density_of_states_microvolt_per_K": {"900 K": -87}, "undoped_seebeck_coefficient_by_axis_microvolt_per_K": {"a": {"900 K": -46}, "b": {"900 K": 89}, "c": {"900 K": -323}}, "undoped_conductivity_over_relaxation_time_1e18_per_ohm_m_s": {"900 K": 0.0022}, "undoped_conductivity_over_relaxation_time_by_axis_1e18_per_ohm_m_s": {"a": {"900 K": 0.0024}, "b": {"900 K": 0.0016}, "c": {"900 K": 0.0027}}, "undoped_carriers_of_each_sign_per_cm3": {"900 K": 5e+16}, "fermi_level_above_the_conduction_band_bottom_eV": {"300 K": [-0.1, -0.04, 0.03, 0.14], "600 K": [-0.28, -0.16, -0.04, 0.12], "900 K": [-0.48, -0.3, -0.12, 0.09]}, "conductivity_mass_in_electron_masses": {"300 K": [0.92, 0.92, 0.99, 1.1], "600 K": [1.1, 1.1, 1.1, 1.2], "900 K": [1.1, 1.1, 1.1, 1.2]}, "seebeck_mass_in_electron_masses": {"300 K": [2.1, 2.1, 2.5, 3.1], "600 K": [2.8, 2.8, 2.9, 3.1], "900 K": [2.9, 2.9, 2.9, 3.0]}, "highest_power_factor_over_relaxation_time_1e10_W_per_m_K2_s": {"300 K": 20, "600 K": 55, "900 K": 88}, "doping_at_that_power_factor_per_cm3": {"300 K": 6e+20, "600 K": 1e+21, "900 K": 1e+21}, "seebeck_coefficient_at_that_power_factor_microvolt_per_K": {"300 K": -111, "600 K": -151, "900 K": -191}, "gap_of_these_bands_eV": 1.42}, "ground_state": {"method": "r²SCAN+rVV10", "program": "dft", "energy_above_hull_meV_per_atom": 39, "magnetic_order": "none"}, "notes_on_the_results": {"notes": ["The bands have a gap of 1.42 eV, against a gap of 1.51 eV without spin–orbit coupling.", "Within 0.3 eV of their bottom, the conduction bands have minima at a point near k = (0.43, 0.4, 0) (2 valleys, in one spin–orbit branch), at a point near k = (0.43, 0.4, 0) (2 valleys, in one spin–orbit branch), at a point near k = (0.19, 0, 0) (2 valleys, in one spin–orbit branch, 0.06 eV higher), at Γ (one valley, in one spin–orbit branch, 0.09 eV higher) and further off at other points. Here k is in the reciprocal axes of the conventional cell. Valleys with a barrier of under 15 meV between them count as one. Where the coupling parts the spins, a valley that is named for a point may lie beside it.", "The undoped values hang on the gap, and the coefficient above all on the assumption that electrons and holes have the same relaxation time. At 900 K they hold only for a perfect crystal, since a real one's defects can outnumber so few carriers. At 300 and 600 K the gap is too wide for the sums to give them.", "The highest power factor is sought among the dopings of 10¹⁷ to 10²¹ per cm³ that give the coefficient the carriers' own sign, and leave the Fermi level within 0.5 eV of the gap. At 600 and 900 K it is still rising at one of those limits.", "The remaining notes are on the crystal's structure and ground state.", "The crystal's relaxation began in space group P1 with 4 atoms in the primitive cell, and ended within 0.03 Å of the higher symmetry of space group C222_1.", "Another structure of this formula, a measured one (COD 9008579) in space group P3_221, lies 39 meV per atom below the crystal."]}, "run_times": {"this_property": ["r²SCAN single point, 2 runs (4 atoms): 7 s (90 k-points) and 10 s (336 k-points) on 4 vCPUs (AMD EPYC).", "r²SCAN single point with band energies, 3 runs (4 atoms, 90 k-points): from 7 s (bands at 108 k-points) to 15 s (bands at 259 k-points) on 4 vCPUs (AMD EPYC), summing to 31 s.", "r²SCAN+SOC single point with band energies, 3 runs (4 atoms, 90 k-points): from 20 s (bands at 309 k-points) to 55 s (bands at 170 k-points) on 16 vCPUs, summing to 1.8 min.", "BoltzTraP2, band interpolation and Boltzmann transport (4 atoms, 10 bands, 705 irreducible k-points): 23 s on 4 vCPUs (AMD EPYC).", "BoltzTraP2, band interpolation and search for valleys (4 atoms, 10 bands, 705 irreducible k-points): 15 s on 4 vCPUs (AMD EPYC).", "Together these used 35 vCPU-minutes."]}}